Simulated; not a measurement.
{"formula": "YbFe6Ge6", "space_group": "P6/mmm", "property": "altermagnetism and spin splitting", "method": {"name": "r²SCAN", "program": "dft", "known_error": "Its classing of a given order agreed with a second analysis for all 137 antiferromagnets in our tests, so it is as sure as the calculated order and structure."}, "notes": ["The values leave out spin–orbit coupling.", "The remaining notes are on the crystal's structure and ground state.", "r²SCAN binds trivalent Yb too weakly, by about 0.6 eV for each Yb atom beyond its usual error, and divalent YbCl₂ by 0.4, in our tests against measurement. It also puts Yb's filled 4f levels too high, which narrows the gap of a compound of divalent Yb or closes it.", "r²SCAN can give a metal moments that are too large, or that the real one lacks, and can choose the wrong order."], "values": {"is_altermagnet": false, "largest_spin_moment_within_a_sphere_μB": 2.56, "best_other_order_less_best_altermagnet_meV_per_magnetic_atom": -316}, "measured": ["Measured: ordered moment 1.5 μB (for Fe, roughly, below 63 K, by neutron diffraction, on a single crystal).", "Measured: ordered moment 1.72 μB (for Fe, 1.5 K, powder neutron diffraction).", "Measured: ordered moment 1.62 μB (HfFe6Ge6 type, for Fe, canted state below spin reorientation, 69 deg from c-axis, neutron diffraction)."], "structure": {"cell": {"a": 5.109, "c": 8.147}, "sites": [["Yb", "1a", 0, 0, 0], ["Fe", "6i", 0.5, 0, 0.2502], ["Ge", "2c", "1/3", "2/3", 0], ["Ge", "2d", "1/3", "2/3", 0.5], ["Ge", "2e", 0, 0, 0.3455]], "relaxed_in": "r²SCAN", "starting_structure": "a calculated one from the Materials Project"}, "ground_state": {"method": "r²SCAN", "program": "dft", "energy_above_hull_meV_per_atom": 0, "magnetic_order": "antiferromagnetic"}, "notes_on_the_results": {"notes": ["In the calculated order, spins are parallel out to 2.55 Å, and opposed in all of the Fe–Fe pairs at 4.07 Å and in none at 4.42 Å. The real crystal's pattern can be another.", "It isn't an altermagnet, since an inversion takes one spin's atoms to the other's, which makes the two spins' bands the same at every k-point. Of the orders that were searched, the best altermagnet lies 316 meV per Fe higher. That compares the best order of each sort on the structure and k-points of the search's rougher runs, and so leaves out what each gains by relaxing.", "The remaining notes are on the crystal's structure and ground state.", "Spin–orbit coupling takes the ground state's density of states at the Fermi level from 0.26 to 0.33 per eV per atom."]}}